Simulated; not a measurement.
{"formula": "Ni3PdAl4", "space_group": "P4/mmm", "property": "plasma frequency and Fermi velocity", "method": {"name": "r²SCAN", "program": "The DFT code and BoltzTraP2 26.3.1", "known_error": "In our tests on 28 metals, its plasma frequencies missed the measured ones by 13% in the median and were mostly too high, most of all in the magnets Fe and FeSn, at 1.7 and 2.6 times the measured."}, "notes": ["BoltzTraP2 interpolated the bands from 468 irreducible k-points. The sums over the Fermi surface are at 300 K, without spin–orbit coupling. The plasma frequency is Drude's, unscreened. All electrons are taken to have one mean free path λ, which isn't calculated. Correlations that make electrons heavier are left out."], "values": {"plasma_frequency_eV": 7.06, "rms_fermi_velocity_1e5_m_per_s": 8.0, "resistivity_times_mean_free_path_1e-16_ohm_m2": 8.05, "lowest_plasma_frequency_eV": 6.83, "highest_plasma_frequency_eV": 7.17, "resistivity_times_mean_free_path_along_best_axis_1e-16_ohm_m2": 7.75, "resistivity_times_mean_free_path_along_worst_axis_1e-16_ohm_m2": 8.74}, "structure": {"cell": {"a": 4.11, "c": 5.872}, "sites": [["Ni", "1a", 0, 0, 0], ["Ni", "1b", 0, 0, 0.5], ["Ni", "1c", 0.5, 0.5, 0], ["Pd", "1d", 0.5, 0.5, 0.5], ["Al", "4i", 0, 0.5, 0.2392]], "relaxed_in": "r²SCAN", "starting_structure": "a calculated one from the Alexandria database"}, "ground_state": {"method": "r²SCAN", "program": "dft", "energy_above_hull_meV_per_atom": 33, "magnetic_order": "none"}, "notes_on_the_results": {"notes": ["The plasma frequency is 7.17 eV in the ab plane and 6.83 along c, with a root mean square of 7.06. On their own k-mesh, these sums have 0.37 states per eV and atom at the Fermi level.", "The resistivity times λ is 7.75 × 10⁻¹⁶ Ω m² in the ab plane and 8.74 along c, with a harmonic mean of 8.05."]}, "run_times": {"this_property": ["r²SCAN single point with band energies, 2 runs (8 atoms, 490 k-points): 13 s (bands at 196 k-points) and 14 s (bands at 84 k-points) on 4 vCPUs (AMD EPYC).", "r²SCAN single point with band energies, 3 runs (8 atoms, 490 k-points): from 7 s to 9 s (both of those: bands at 320 k-points) on 16 vCPUs (AMD EPYC), summing to 23 s.", "BoltzTraP2, band interpolation and Boltzmann transport, 3 runs (8 atoms): from 10 s (5 bands, 84 irreducible k-points) to 15 s (5 bands, 468 irreducible k-points) on 4 vCPUs (Intel Xeon), summing to 37 s.", "Together these used 10 vCPU-minutes."]}}